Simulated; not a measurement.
{"formula": "TaRh6Ga5", "space_group": "Cmmm", "property": "relaxed structure and formation energy", "method": {"name": "r²SCAN", "program": "dft", "known_error": "On alloys and other crystals with few anions or none in our tests, it missed measured formation enthalpies by 0.05 eV per atom and volumes by 1.5% on average. Its competing phases and elements may have used any of our builds. Put on one zero, their energies agreed within 0.13 meV per atom in nine of ten, but about one magnetic run in fifty ended in another state."}, "notes": ["A learned potential took the relaxation's first steps, and DFT finished it. No distortion of lower symmetry was looked for, except any that an order of spins or orbitals brings, so the crystal may be unstable against one.", "The values with spin–orbit coupling rest on a further run, with no atom moved. All the others leave it out.", "The hull is built from a list of measured and predicted phases of these elements, in the same method. Most of those were relaxed by a learned potential and then loosely by DFT, which in a few left the potential's cell as it was.", "In our tests the cohesive energies of 22 transition metals missed by 0.4 eV per atom on average, and a compound carries its elements' errors in proportion.", "The states at the Fermi level are averaged over about 0.1 eV.", "A label such as Rh1 counts that element's sites, in the structure's order.", "The formation energy is relative to bcc Ta, fcc Rh and α-Ga.", "Our list of phases has no other structure of this formula, so none was compared."], "structure": {"cell": {"a": 4.139, "b": 12.313, "c": 6.591}, "sites": [["Ta", "2a", 0, 0, 0], ["Rh", "4l", 0, 0.5, 0.2552], ["Rh", "8n", 0, 0.1679, 0.2516], ["Ga", "2d", 0, 0, 0.5], ["Ga", "4i", 0, 0.3332, 0], ["Ga", "4j", 0, 0.3357, 0.5]], "relaxed_in": "r²SCAN", "before_relaxation": {"source": "a calculated one from the Alexandria database", "space_group": "Cmmm", "cell": {"a": 4.17, "b": 12.439, "c": 6.677}, "sites": [["Ta", "2a", 0, 0, 0], ["Rh", "4l", 0, 0.5, 0.255], ["Rh", "8n", 0, 0.1678, 0.2506], ["Ga", "2d", 0, 0, 0.5], ["Ga", "4i", 0, 0.3336, 0], ["Ga", "4j", 0, 0.3354, 0.5]]}}, "values": {"formation_energy_eV_per_atom": -0.7, "energy_above_hull_meV_per_atom": 24, "cohesive_energy_eV_per_atom": 5.27, "band_gap_eV": 0.0, "states_at_fermi_level_per_eV_per_atom": 0.31, "unenhanced_sommerfeld_coefficient_mJ_per_K2_per_mol_of_atoms": 0.73, "density_g_per_cm3": 11.34, "volume_Å3_per_atom": 14.0, "magnetic_order": "none", "formation_energy_with_spin_orbit_eV_per_atom": -0.698, "band_gap_with_spin_orbit_eV": 0.0, "states_at_fermi_level_with_spin_orbit_per_eV_per_atom": 0.31, "dimensions_of_bonding": 3, "is_polar": false, "nearest_neighbours_Å": {"Rh–Ga": 2.59, "Ta–Rh": 2.65}, "neighbours": {"Ta": "8 Rh (4 at 2.65 and 4 at 2.67 Å) and 4 Ga at 2.92 Å", "Rh1": "6 Ga (2 at 2.59, 2 at 2.62 and 2 at 2.65 Å), 2 Ta at 2.67 Å and 4 Rh at 2.93 Å", "Rh2": "7 Ga (1 at 2.63, 4 at 2.64 and 2 at 2.65 Å), 1 Ta at 2.65 Å and 4 Rh (2 at 2.89 and 2 at 2.93 Å)", "Ga1": "8 Rh (4 at 2.62 and 4 at 2.64 Å) and 4 Ga at 2.89 Å", "Ga2": "8 Rh (2 at 2.63 and 6 at 2.65 Å), 2 Ga at 2.91 Å and 2 Ta at 2.92 Å", "Ga3": "8 Rh (2 at 2.59 and 6 at 2.64 Å) and 4 Ga (2 at 2.89 and 2 at 2.96 Å)"}, "lowest_mixture_of_other_formulas": [{"formula": "RhGa", "space_group": "Pm-3m", "share_of_atoms": 0.667, "formation_energy_eV_per_atom": -0.727, "structure_is_from": "the Materials Project"}, {"formula": "Rh2TaGa", "space_group": "I4/mmm", "share_of_atoms": 0.333, "formation_energy_eV_per_atom": -0.717, "structure_is_from": "OQMD"}], "energy_above_that_mixture_meV_per_atom": 24}, "notes_on_the_results": {"notes": ["No lower state came from starting with parallel spins."]}, "run_times": {"relaxation_and_ground_state": ["The learned potential PET-MAD, first guess at the structure, which DFT may not use (12 atoms): 16 s on 4 vCPUs (AMD EPYC).", "r²SCAN single point, 5 runs (12 atoms): from 12 s (192 k-points, light settings) to 21 s (480 k-points) on 4 vCPUs (AMD EPYC), summing to 87 s.", "r²SCAN relaxation (12 atoms, 216 k-points, 5 steps): 8 s on 16 vCPUs (AMD EPYC).", "r²SCAN single point with band energies (12 atoms, 300 k-points, bands at 220 k-points): 21 s on 16 vCPUs (AMD EPYC).", "r²SCAN single point with density of states (12 atoms, 144 k-points, 1,152-point k-mesh for the density of states): 15 s on 16 vCPUs (AMD EPYC).", "r²SCAN+SOC single point with density of states (12 atoms, 144 k-points, 1,152-point k-mesh for the density of states): 39 s on 16 vCPUs (AMD EPYC).", "Together these used 29 vCPU-minutes."]}}